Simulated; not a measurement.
{"formula": "YGaTe2", "space_group": "R-3m", "property": "electric field gradients and quadrupole couplings", "method": {"name": "r²SCAN+rVV10", "program": "dft", "known_error": "In our tests on 74 crystals, 83 quadrupole couplings of various elements lay typically 10% from the measured ones, and within 25% four times in five, though small ones can be far off."}, "notes": ["The gradients are for atoms at rest. Vzz is the tensor's principal value of largest size. A coupling is the size of eQVzz/h, for the isotope's tabulated quadrupole moment Q (Stone, IAEA, INDC(NDS)-0833, 2021).", "Spin–orbit coupling is left out, which can move the gradients at and beside Te. In our tests it moved some heavy elements' by next to nothing, and Bi's in Bi₂Se₃ by over half."], "caution": "Some of these results are doubtful; see the notes after them.", "values": {"sites": {"Y": {"Vzz_1e21_V_per_m2": -0.84, "asymmetry": 0.0}, "Ga": {"Vzz_1e21_V_per_m2": 0.43, "asymmetry": 0.0, "Vzz_axis": "along c", "isotope": "69Ga", "quadrupole_coupling_size_MHz": 1.77, "highest_NQR_line_MHz": 0.886}, "Te": {"Vzz_1e21_V_per_m2": 3.42, "asymmetry": 0.0}}}, "structure": {"cell": {"a": 4.343, "c": 22.522}, "sites": [["Y", "3a", 0, 0, 0], ["Ga", "3b", 0, 0, 0.5], ["Te", "6c", 0, 0, 0.2534]], "relaxed_in": "r²SCAN+rVV10", "starting_structure": "a calculated one from the Alexandria database"}, "ground_state": {"method": "r²SCAN+rVV10", "program": "dft", "energy_above_hull_meV_per_atom": 92, "magnetic_order": "none"}, "notes_on_the_results": {"notes": ["By Löwdin's projections, Ga's p orbital along the axis of Vzz holds 0.42 electrons, and the two across it 0.41 each on average. These counts move charge from anions to cations, so they compare only between sites with like neighbours, and to about 0.03 electron. In our tests an imbalance of under 0.2 electron followed the gradient poorly.", "At Y and Te, a coarser mesh of k-points may change the gradient by up to a quarter, or by 0.04 × 10²¹ V/m² where it is small.", "The remaining notes are on the crystal's structure and ground state.", "The ground state's bands, in r²SCAN+rVV10, touch or overlap only slightly, and that functional can close a real gap."]}, "run_times": {"this_property": ["r²SCAN+rVV10 single point with electric field gradients, 2 runs (4 atoms): 7 s (4,000 k-points) and 12 s (8,788 k-points) on 16 vCPUs (AMD EPYC).", "r²SCAN+rVV10 single point (4 atoms, 2,025 k-points): 72 s on 4 vCPUs (Intel Xeon).", "Together these used 9.9 vCPU-minutes."]}}